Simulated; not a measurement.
{"formula": "HfTiNbSn", "space_group": "P4mm", "property": "relaxed structure and formation energy", "method": {"name": "r²SCAN", "program": "dft", "known_error": "On alloys and other crystals with few anions or none in our tests, it missed measured formation enthalpies by 0.05 eV per atom and volumes by 1.5% on average. Its competing phases and elements may have used any of our builds. Put on one zero, their energies agreed within 0.13 meV per atom in nine of ten, but about one magnetic run in fifty ended in another state."}, "notes": ["A learned potential took the relaxation's first steps, and DFT finished it. No distortion of lower symmetry was looked for, except any that an order of spins or orbitals brings, so the crystal may be unstable against one.", "The values with spin–orbit coupling rest on a further run, with no atom moved. All the others leave it out.", "The hull is built from a list of measured and predicted phases of these elements, in the same method. Most of those were relaxed by a learned potential and then loosely by DFT, which in a few left the potential's cell as it was.", "In our tests the cohesive energies of 22 transition metals missed by 0.4 eV per atom on average, and a compound carries its elements' errors in proportion.", "The states at the Fermi level are averaged over about 0.1 eV.", "Our list of phases has no other structure of this formula, so none was compared.", "r²SCAN puts grey tin, the reference for Sn, about 0.1 eV per atom too far below white tin, the metal (against the real difference in Mehl et al., arXiv:2010.07168). So a metal's formation energy can be about 0.1 eV too high for each Sn atom, as our fit to measured intermetallics also finds, with a wide scatter. That changes its energy above the hull only where elemental Sn is a competing phase."], "values": {"formation_energy_eV_per_atom": -0.276, "energy_above_hull_meV_per_atom": 55, "cohesive_energy_eV_per_atom": 5.46, "band_gap_eV": 0.0, "states_at_fermi_level_per_eV_per_atom": 0.64, "unenhanced_sommerfeld_coefficient_mJ_per_K2_per_mol_of_atoms": 1.5, "density_g_per_cm3": 9.32, "volume_Å3_per_atom": 19.51, "magnetic_order": "none", "formation_energy_with_spin_orbit_eV_per_atom": -0.278, "band_gap_with_spin_orbit_eV": 0.0, "states_at_fermi_level_with_spin_orbit_per_eV_per_atom": 0.64, "dimensions_of_bonding": 3, "is_polar": true, "nearest_neighbours_Å": {"Ti–Nb": 2.87, "Hf–Nb": 2.92, "Ti–Sn": 2.95}, "neighbours": {"Hf": "4 Nb at 2.92 Å, 2 Ti at 2.98 and 3.33 Å, 4 Sn at 3.04 Å and 4 Hf at 3.52 Å", "Ti": "4 Nb at 2.87 Å, 4 Sn at 2.95 Å and 2 Hf at 2.98 and 3.33 Å", "Nb": "4 Ti at 2.87 Å, 4 Hf at 2.92 Å, 2 Sn at 3.02 and 3.29 Å and 4 Nb at 3.52 Å", "Sn": "4 Ti at 2.95 Å, 2 Nb at 3.02 and 3.29 Å, 4 Hf at 3.04 Å and 4 Sn at 3.52 Å"}, "shortest_distances_of_other_pairs_Å": {"Ti–Ti": 3.52}, "lowest_mixture_of_other_formulas": [{"formula": "Hf3Ti2Sn3", "space_group": "P6_3/mcm", "share_of_atoms": 0.5, "formation_energy_eV_per_atom": -0.482, "structure_is_by_analogy": true}, {"formula": "Ti2NbSn", "space_group": "Cmcm", "share_of_atoms": 0.25, "formation_energy_eV_per_atom": -0.358, "structure_is_from": "OQMD"}, {"formula": "Nb", "share_of_atoms": 0.188}, {"formula": "Hf", "share_of_atoms": 0.062}], "energy_above_that_mixture_meV_per_atom": 55}, "structure": {"cell": {"a": 3.515, "c": 6.315}, "sites": [["Hf", "1a", 0, 0, 0], ["Ti", "1a", 0, 0, 0.472], ["Nb", "1b", 0.5, 0.5, 0.2438], ["Sn", "1b", 0.5, 0.5, 0.7221]], "relaxed_in": "r²SCAN", "before_relaxation": {"source": "a calculated one from the Alexandria database", "space_group": "P4mm", "cell": {"a": 3.522, "c": 6.338}, "sites": [["Hf", "1a", 0, 0, 0], ["Ti", "1a", 0, 0, 0.4718], ["Nb", "1b", 0.5, 0.5, 0.2434], ["Sn", "1b", 0.5, 0.5, 0.7217]]}}, "notes_on_the_results": {"notes": ["The formation energy is relative to hcp Hf, ω-Ti (lower in r²SCAN than its usual form), bcc Nb and grey Sn.", "No lower state came from starting with parallel or opposed spins."]}, "run_times": {"relaxation_and_ground_state": ["The learned potential PET-MAD, first guess at the structure, which DFT may not use (4 atoms): 17 s on 4 vCPUs (AMD EPYC).", "r²SCAN single point, 11 runs: from 4 s (4 atoms, 400 k-points, light settings) to 40 s (8 atoms, 250 k-points, spin-polarised, light settings) on 4 vCPUs, summing to 3.1 min.", "r²SCAN relaxation (4 atoms, 486 k-points, 6 steps): 25 s on 4 vCPUs (Intel Xeon).", "r²SCAN relaxation (4 atoms, 2,700 k-points, 5 steps): 20 s on 16 vCPUs (Intel Xeon).", "r²SCAN single point with band energies (4 atoms, 576 k-points, bands at 270 k-points): 27 s on 4 vCPUs (Intel Xeon).", "r²SCAN single point with density of states (4 atoms, 1,728 k-points): 34 s on 4 vCPUs (Intel Xeon).", "r²SCAN+SOC single point with density of states (4 atoms, 1,728 k-points): 32 s on 16 vCPUs (Intel Xeon).", "Together these used 33 vCPU-minutes."]}}